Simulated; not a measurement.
{"formula": "CaPdAu5", "space_group": "I-4m2", "property": "Mössbauer parameters", "of": {"nucleus": "197Au"}, "method": {"name": "r²SCAN", "program": "dft", "known_error": "Those of linear gold(I) were 11 to 38% too small, and those of square-planar gold(III) up to 1.9 mm/s off, most of all where the measured one is near zero."}, "notes": ["Spin–orbit coupling is left out, which can move the gradients at and beside Au. In our tests it moved some heavy elements' by next to nothing, and Bi's in Bi₂Se₃ by over half.", "Where the asymmetry is near 1, the signs and Vzz's axis say little."], "structure": {"cell": {"a": 7.016, "c": 5.412}, "sites": [["Ca", "2a", 0, 0, 0], ["Pd", "2c", 0, 0.5, 0.25], ["Au", "2d", 0, 0.5, 0.75], ["Au", "8g", 0.3019, 0.3019, 0]], "relaxed_in": "r²SCAN", "starting_structure": "a guess, made by putting other elements into another crystal's structure, and relaxing or resizing it with learned potentials"}, "values": {"sites": {"Au1": {"isomer_shift_mm_per_s": null, "quadrupole_splitting_mm_per_s": -1.22, "Vzz_1e21_V_per_m2": -11.5, "asymmetry": 0, "Vzz_axis": "along c (towards a neighbouring Pd)"}, "Au2": {"isomer_shift_mm_per_s": null, "quadrupole_splitting_mm_per_s": 2.33, "Vzz_1e21_V_per_m2": 19.1, "asymmetry": 0.99}}}, "ground_state": {"method": "r²SCAN", "program": "dft", "energy_above_hull_meV_per_atom": 0, "magnetic_order": "none"}, "notes_on_the_results": {"notes": ["The parameters are for atoms at rest. Velocities are for the γ ray of 77.3 keV. The splitting has the sign of eQVzz, for the ground level's tabulated quadrupole moment Q of +547 mb (Stone, IAEA, INDC(NDS)-0833, 2021). A site's number counts its element's sites in the structure's order.", "At Au1 the isomer shift comes out as +0.32 mm/s.", "At Au2 the isomer shift comes out as +2.04 mm/s.", "At Au2 the asymmetry is so near 1 that the quadrupole splitting and Vzz have no sign.", "By Löwdin's projections in the DFT code, Au1's d orbitals hold 9.73 electrons, and dxy + dx²−y² − (dxz + dyz)/2 − dz² is +0.01, with z along the axis of Vzz; Au2's d orbitals hold 9.75 electrons, and dxy + dx²−y² − (dxz + dyz)/2 − dz² is 0.00, with z along the axis of Vzz. These counts move charge from anions to cations, so they compare only between sites with like neighbours, and to about 0.03 electron. A positive imbalance makes Vzz more positive, but uneven p orbitals, which aren't counted, often outweigh it.", "The isomer shift is against a source in Pt, from the density at the nucleus by a straight line that is fitted to the measured shifts of 12 sites. It misses those by nearly a fifth of their range, so the shift isn't given as a value."]}, "run_times": {"this_property": ["r²SCAN single point with electric field gradients (7 atoms, 2,880 k-points): 3.3 min on 4 vCPUs (Intel Xeon).", "r²SCAN single point with electric field gradients on a coarser k-mesh as a check (7 atoms, 1,372 k-points): 80 s on 4 vCPUs (Intel Xeon).", "r²SCAN single point (7 atoms, 9×9×9 k-mesh): 26 s on 4 vCPUs (AMD EPYC).", "Together these used 20 vCPU-minutes."]}}